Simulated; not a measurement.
{"formula": "Sr5Fe3F19", "space_group": "Cc", "property": "Bader charges", "method": {"name": "r²SCAN+U (U = 2.5 eV on Fe), with Bader's analysis of the density", "program": "our DFT code", "known_error": "In our tests on over 100 crystals, our DFT code's and VASP's mean charges of an element differed by 0.01 e in the median, and by about 0.3 e at most, in perchlorates, where our DFT code's match a calculation with all the electrons."}, "notes": ["Sites are numbered by element in the order of the structure's list, and are given only where an element's atoms differ by 0.05 e or more.", "A Bader charge is not an oxidation state: in a salt it's usually smaller, and in an alloy it also counts how the atoms share the space.", "Our own script averages the atoms' charges, and gives any maximum of the density on a bond between two like atoms of a non-metal or metalloid to those atoms.", "The remaining notes are on the crystal's structure and ground state.", "In our tests on five chlorides and bromides, the gap in r²SCAN with a U was up to 1.5 eV too narrow. We have tested no fluoride, whose gap may be several eV too narrow.", "r²SCAN+U can choose the wrong magnetic order, or give one to a crystal that really has none."], "caution": "The crystal's structure or ground state is in some doubt; see the notes after the results.", "values": {"mean_charges_e": {"Sr": 1.75, "Fe": 2.13, "F": -0.8}, "charges_of_unlike_sites_e": {"F1": -0.78, "F2": -0.79, "F3": -0.8, "F4": -0.85, "F5": -0.78, "F6": -0.79, "F7": -0.81, "F8": -0.8, "F9": -0.8, "F10": -0.79, "F11": -0.78, "F12": -0.79, "F13": -0.79, "F14": -0.83, "F15": -0.79, "F16": -0.79, "F17": -0.8, "F18": -0.78, "F19": -0.78}, "mean_basin_volumes_Å3": {"Sr": 16.6, "Fe": 7.3, "F": 14.2}}, "structure": {"cell": {"a": 16.101, "b": 14.229, "c": 7.323, "beta": 116.89}, "sites": [["Sr", "4a", 0, 0.0269, 0], ["Sr", "4a", 0.0496, 0.271, 0.3566], ["Sr", "4a", 0.2208, 0.4359, 0.054], ["Sr", "4a", 0.2496, 0.0668, 0.5341], ["Sr", "4a", 0.4172, 0.2272, 0.2392], ["Fe", "4a", 0.1499, 0.1715, 0.9342], ["Fe", "4a", 0.3191, 0.3351, 0.6401], ["Fe", "4a", 0.4751, 0.0014, 0.4489], ["F", "4a", 0.0365, 0.384, 0.0677], ["F", "4a", 0.0497, 0.0945, 0.7489], ["F", "4a", 0.0591, 0.2033, 0.0391], ["F", "4a", 0.084, 0.0983, 0.3894], ["F", "4a", 0.0908, 0.4452, 0.5054], ["F", "4a", 0.0919, 0.2728, 0.7398], ["F", "4a", 0.1747, 0.0676, 0.1364], ["F", "4a", 0.2244, 0.2386, 0.559], ["F", "4a", 0.2314, 0.403, 0.3941], ["F", "4a", 0.2383, 0.1033, 0.8705], ["F", "4a", 0.244, 0.2548, 0.1052], ["F", "4a", 0.2696, 0.415, 0.7841], ["F", "4a", 0.3562, 0.063, 0.3506], ["F", "4a", 0.376, 0.3855, 0.2456], ["F", "4a", 0.39, 0.2576, 0.5426], ["F", "4a", 0.4029, 0.4377, 0.6721], ["F", "4a", 0.406, 0.2844, 0.9082], ["F", "4a", 0.4145, 0.1053, 0.7892], ["F", "4a", 0.4711, 0.0564, 0.186]], "relaxed_in": "r²SCAN+U (U = 2.5 eV on Fe)", "starting_structure": "a calculated one from the Materials Project"}, "ground_state": {"method": "r²SCAN+U", "program": "our DFT code", "energy_above_hull_meV_per_atom": 10, "magnetic_order": "antiferromagnetic", "kind_of_order_is_decided_in_this_method": false}, "notes_on_the_results": {"notes": ["The remaining notes are on the crystal's structure and ground state.", "The crystal's relaxation began in space group P1 with 54 atoms in the primitive cell, and ended within 0.03 Å of the higher symmetry of space group Cc.", "The magnetic order is undecided, since the lowest states are too close to rank with confidence."]}, "run_times": {"this_property": ["Our DFT code, r²SCAN+U single point with Bader charges (54 atoms, 60 k-points, spin-polarised): 8.4 min on 16 vCPUs (AMD EPYC)."]}}